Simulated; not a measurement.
{"formula": "HfRh5Si", "space_group": "P4/mmm", "property": "orbital make-up of the electronic states", "method": {"name": "r²SCAN, with Löwdin's projections of the states", "program": "our DFT code", "known_error": "In our tests on 61 crystals, our DFT code and VASP agreed within 0.05 eV on a centre and 1 point on a share nine times in ten, but another choice of orbitals often changes a share by 10 to 60% of itself, and typically moves a centre by 0.1 eV, or by 0.3 for an early metal's d and 0.7 for a metal's p."}, "notes": ["Our DFT code projects the states on free atoms' orbitals, made orthogonal by Löwdin's method, and our own script averages over energy, so counts and shares are approximate.", "A shell's centre is the mean energy of the middle 80% of its filled states, over all its element's atoms, and its marks are the means around their 10% and 90% points. Its count includes its share of the bonds, so a formally empty shell has one too.", "Energies are from the Fermi level, and states are counted down to −12 eV, or −17 for Hf 5d and Si 3p. A shell may have gaps between its marks, so its centre is a mean and needn't be a level. Weight in a distant band can pull a mark far out, and the centre too.", "Densities of states are of both spins, and are converged to about 5%, except beside narrow peaks and in dips. Those at the Fermi level are averaged over about 0.1 eV, so beside a steep edge they take in its tail.", "The rest of the states lies in shells that aren't named, such as most elements' outer s, or in no orbital, as between the atoms. Most metals' empty p shells aren't projected on, so their neighbours' counts and shares take in part of that weight.", "These states are calculated without spin–orbit coupling, which would split Hf 5d."], "values": {"filled_shells": {"Hf 5d": {"electrons_per_atom": 2.9, "centre_eV": -2.69, "lower_mark_eV": -4.8, "upper_mark_eV": -0.5}, "Rh 4d": {"electrons_per_atom": 8.3, "centre_eV": -2.56, "lower_mark_eV": -4.8, "upper_mark_eV": -0.7}, "Si 3p": {"electrons_per_atom": 2.7, "centre_eV": -4.01, "lower_mark_eV": -5.8, "upper_mark_eV": -0.8}}, "states_at_the_fermi_level_per_eV_per_atom": 0.64, "mean_states_per_eV_per_atom_in_ranges_from_the_fermi_level": {"−1.5 to 0 eV": 1.26, "−0.3 to 0 eV": 0.84, "0 to 0.3 eV": 0.64, "0 to 1.5 eV": 0.45}, "shares_at_the_fermi_level_percent": {"Rh 4d": 75, "Hf 5d": 10, "Si 3p": 5, "the rest": 11}, "states_at_the_fermi_level_per_eV_per_atom_of_its_element": {"Hf 5d": 0.43, "Rh 4d": 0.67, "Si 3p": 0.24}}, "structure": {"cell": {"a": 3.969, "c": 6.585}, "sites": [["Hf", "1a", 0, 0, 0], ["Rh", "1c", 0.5, 0.5, 0], ["Rh", "4i", 0, 0.5, 0.2925], ["Si", "1d", 0.5, 0.5, 0.5]], "relaxed_in": "r²SCAN", "starting_structure": "a calculated one from the Alexandria database"}, "ground_state": {"method": "r²SCAN", "program": "our DFT code", "energy_above_hull_meV_per_atom": 63, "magnetic_order": "none"}, "notes_on_the_results": {"notes": ["Within 1.5 eV of the Fermi level the density of states, per eV and atom and averaged over about 0.1 eV, is highest (1.70) at −1.40 eV. Within 1.5 eV of the Fermi level it is lowest (0.082) at the upper end of that range."]}, "run_times": {"this_property": ["Our DFT code, r²SCAN single point with density of states (7 atoms, 486 k-points, 2,890-point k-mesh for the density of states): 83 s on 4 vCPUs (Intel Xeon)."]}}